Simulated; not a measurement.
{"formula": "ZrTe5", "space_group": "Cmcm", "property": "phonon-limited electrical resistivity", "method": {"name": "An attempt at harmonic phonons and their coupling to the electrons by linear response in r²SCAN, without spin–orbit coupling", "program": "dft", "known_error": "In our tests, several metals that have been made had an imaginary phonon in PBEsol, and of the 48 that didn't, three had one in r²SCAN."}, "notes": ["The second relaxation and the linear response have no dispersion forces."], "caution": "The crystal's structure or ground state is in some doubt; see the notes after the results.", "structure": {"cell": {"a": 4.022, "b": 14.792, "c": 13.675}, "sites": [["Zr", "4c", 0, 0.1821, 0.25], ["Te", "4c", 0, 0.8324, 0.25], ["Te", "8f", 0, 0.2888, 0.0656], ["Te", "8f", 0, 0.4319, 0.6493]], "relaxed_in": "r²SCAN+rVV10", "starting_structure": "a calculated one from the Materials Project"}, "values": {"resistivity_300K_microohm_cm": null}, "ground_state": {"method": "r²SCAN+rVV10", "program": "dft", "energy_above_hull_meV_per_atom": 0, "magnetic_order": "none"}, "notes_on_the_results": {"notes": ["No value is given. Its phonons are real at the calculated wavevectors but come out imaginary between them, as they do in a crystal that is nearly unstable, or on a mesh that is too coarse. One such is 4.9i meV, at q = (0, 1, 0) in the reciprocal axes of the cell that is given, which may be a real instability or the interpolation's fault. There were 2 runs, in which the phonons' mesh, the k-points and the Fermi surface's mesh stood for supercells of the following widths. At 13, 38 and 102 Å, some phonons came out imaginary between the calculated wavevectors. At 15, 31 and 92 Å, the same happened. No larger mesh was tried, by our limits on a calculation's memory and time. For the linear response, the crystal was first relaxed again in r²SCAN, where its volume is 5.5% larger and its cell's proportions change by 3%.", "The remaining notes are on the crystal's structure and ground state.", "The ground state's bands, in r²SCAN+rVV10, touch or overlap only slightly, and that functional can close a real gap."]}, "run_times": {"this_property": ["r²SCAN single point (12 atoms, 24 k-points): 11 s on 4 vCPUs (AMD EPYC).", "r²SCAN relaxation, 2 runs (12 atoms): 59 s (81 k-points, 8 steps) and 67 s (96 k-points, 6 steps) on 4 vCPUs (Intel Xeon 6975P-C).", "r²SCAN relaxation (12 atoms, 240 k-points, 6 steps): 4 s on one H100 GPU.", "r²SCAN DFPT electron–phonon coupling with its ground state, Boltzmann resistivity and Eliashberg equations, stopped early after an imaginary phonon, 2 runs (12 atoms): 59 min (135 k-points, 5-point q-mesh) and 89 min (80 k-points, 10-point q-mesh) on 60 vCPUs (AMD EPYC).", "Together these used 148 vCPU-hours and 4 s of an H100."]}}